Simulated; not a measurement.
{"formula": "CeRu4Sb12", "space_group": "Im-3", "property": "formation and cohesive energy", "units": {"formation energy": "eV per atom", "cohesive energy": "eV per atom"}, "notes": ["These energies are for 0 K, without zero-point motion, and without spin–orbit coupling unless their method names it.", "The starting structure is a calculated one from the Materials Project, with 17 atoms in the primitive cell.", "Each ground state has the lowest of a few collinear magnetic orders, which needn't be the real crystal's.", "A method without structure_from relaxed the crystal itself. Its time sums all of its runs on this crystal, with any search of magnetic orders. A method with structure_from starts from that ground state, whose runs its time leaves out, and so does one with relaxed_again_from, which then relaxes the crystal by its own method. Runs on elements and free atoms, which many crystals share, are mostly left out too. Machines differ, so like runs' times can differ severalfold. K-points are counted before symmetry."], "calculated": {"the local density approximation": [{"method": "LDA", "program": "our DFT code", "notes": ["Its PAW files were made for PBE, and in tests two programs' LDA formation energies typically differed by 0.01 eV per atom, and by 0.02 in oxides."], "values": {"formation energy": -0.345}, "magnetic_order": "none", "vCPU_hours": 1.0, "longest_run": "Our DFT code, LDA single point (17 atoms, 32 k-points, spin-polarised, light settings): 93 s on 16 vCPUs (AMD EPYC)"}], "GGAs": [{"method": "PBE", "program": "our DFT code", "values": {"formation energy": -0.319}, "magnetic_order": "antiferromagnetic", "vCPU_hours": 8.3, "longest_run": "Our DFT code, PBE single point (34 atoms, 16 k-points, spin-polarised, light settings): 5.8 min on 16 vCPUs (Intel Xeon)"}, {"method": "PBEsol", "program": "our DFT code", "values": {"formation energy": -0.344}, "magnetic_order": "antiferromagnetic", "vCPU_hours": 9.5, "longest_run": "Our DFT code, PBEsol single point (34 atoms, 54 k-points, spin-polarised): 6.3 min on 16 vCPUs (Intel Xeon)"}, {"method": "revPBE", "program": "our DFT code", "values": {"formation energy": -0.31}, "magnetic_order": "antiferromagnetic, undecided", "vCPU_hours": 15, "longest_run": "Our DFT code, revPBE single point (34 atoms, 64 k-points, spin-polarised, light settings): 12 min on 16 vCPUs (Intel Xeon)"}, {"method": "RPBE", "program": "our DFT code", "values": {"formation energy": -0.309}, "magnetic_order": "antiferromagnetic, undecided", "vCPU_hours": 15, "longest_run": "Our DFT code, RPBE relaxation (34 atoms, 54 k-points, spin-polarised, 5 steps): 15 min on 16 vCPUs (Intel Xeon)"}], "GGAs with dispersion forces": [{"method": "PBE+D3", "program": "our DFT code", "values": {"formation energy": -0.349}, "magnetic_order": "antiferromagnetic", "vCPU_hours": 10, "longest_run": "Our DFT code, PBE+D3 single point (34 atoms, 54 k-points, spin-polarised): 10 min on 16 vCPUs (AMD EPYC)"}, {"method": "revPBE+D3", "program": "our DFT code", "values": {"formation energy": -0.362}, "magnetic_order": "antiferromagnetic", "vCPU_hours": 8.2, "longest_run": "Our DFT code, revPBE+D3 single point (34 atoms, 16 k-points, spin-polarised, light settings): 7.1 min on 16 vCPUs (Intel Xeon)"}], "meta-GGAs": [{"method": "r²SCAN", "program": "our DFT code", "values": {"formation energy": -0.395, "cohesive energy": 3.91}, "magnetic_order": "antiferromagnetic", "vCPU_hours": 8.7, "longest_run": "Our DFT code, r²SCAN single point (34 atoms, 64 k-points, spin-polarised, light settings): 9.3 min on 16 vCPUs (AMD EPYC)"}, {"method": "r²SCAN+D3", "program": "our DFT code", "values": {"formation energy": -0.41}, "magnetic_order": "antiferromagnetic", "vCPU_hours": 14, "longest_run": "Our DFT code, r²SCAN+D3 single point with band energies (34 atoms, 108 k-points, bands at 32 k-points, spin-polarised): 10 min on 16 vCPUs (Intel Xeon)"}, {"method": "r²SCAN+D4", "program": "our DFT code", "values": {"formation energy": -0.408}, "magnetic_order": "antiferromagnetic", "vCPU_hours": 8.8, "longest_run": "Our DFT code, r²SCAN+D4 single point (34 atoms, 108 k-points, spin-polarised): 7.5 min on 16 vCPUs (AMD EPYC)"}, {"method": "r²SCAN+rVV10", "program": "our DFT code", "values": {"formation energy": -0.4, "cohesive energy": 4.2}, "magnetic_order": "antiferromagnetic", "vCPU_hours": 8.1, "longest_run": "Our DFT code, r²SCAN+rVV10 single point (34 atoms, 64 k-points, spin-polarised, light settings): 5.5 min on 16 vCPUs (Intel Xeon)"}, {"method": "r²SCAN+rVV10, corrected for spin–orbit coupling", "program": "our DFT code", "structure_from": "r²SCAN+rVV10", "spin_orbit_shift_from": {"formation energy": "r²SCAN+rVV10+SOC in our DFT code"}, "values": {"formation energy": -0.396}, "vCPU_hours": 90, "longest_run": "Our DFT code, r²SCAN+rVV10+SOC single point with band energies (34 atoms, 32 k-points, bands at 9 k-points): 4.3 h on 16 vCPUs (Intel Xeon)"}, {"method": "r²SCAN, corrected for spin–orbit coupling", "program": "our DFT code", "structure_from": "r²SCAN", "spin_orbit_shift_from": {"formation energy": "r²SCAN+SOC in our DFT code"}, "values": {"formation energy": -0.391}, "vCPU_hours": 36, "longest_run": "Our DFT code, r²SCAN+SOC single point with density of states (34 atoms, 32 k-points, 256-point k-mesh for the density of states): 2.2 h on 16 vCPUs (Intel Xeon)"}], "hybrid functionals": [{"method": "HSE06", "program": "our DFT code", "notes": ["Elemental Ce has several states of the f electrons in HSE06, and we haven't checked that the lowest is found. So a formation energy is less sure than usual."], "values": {"formation energy": -0.496}, "magnetic_order": "ferrimagnetic, undecided", "vCPU_hours": 55, "longest_run": "Our DFT code, r²SCAN single point with band energies (34 atoms, 108 k-points, bands at 84 k-points, spin-polarised): 20 min on 16 vCPUs (Intel Xeon)", "notes_on_the_results": {"notes": ["Its formation energy is from distorted fcc Ce (space group I4/mmm, ferromagnetic in the lowest state that our search found in HSE06), hcp Ru (space group P6_3/mmc) and rhombohedral Sb (space group R-3m).", "Its ground state is ferrimagnetic by opposed spins, unequal in size or number, on sites that are all alike in the starting structure."]}}, {"method": "HSE06+D3", "program": "our DFT code", "notes": ["Elemental Ce has several states of the f electrons in HSE06+D3, and we haven't checked that the lowest is found. So a formation energy is less sure than usual."], "values": {"formation energy": -0.553}, "magnetic_order": "ferrimagnetic, undecided", "vCPU_hours": 54, "longest_run": "Our DFT code, HSE06+D3 relaxation (34 atoms, 4 k-points, spin-polarised, 7 steps): 34 min on 32 vCPUs (AMD EPYC)", "notes_on_the_results": {"notes": ["Its formation energy is from distorted fcc Ce (space group I4/mmm, ferromagnetic in the lowest state that our search found in HSE06+D3), hcp Ru (space group P6_3/mmc) and rhombohedral Sb (space group R-3m).", "Its ground state is ferrimagnetic by opposed spins, unequal in size or number, on sites that are all alike in the starting structure."]}}, {"method": "HSEsol", "program": "our DFT code", "notes": ["Elemental Ce has several states of the f electrons in HSEsol, and we haven't checked that the lowest is found. So a formation energy is less sure than usual."], "values": {"formation energy": -0.515}, "magnetic_order": "ferromagnetic, undecided", "vCPU_hours": 45, "longest_run": "Our DFT code, r²SCAN single point, with its SCF unconverged (34 atoms, 128 k-points, spin-polarised): 14 min on 16 vCPUs (Intel Xeon)", "notes_on_the_results": {"notes": ["Its formation energy is from fcc Ce (space group Fm-3m, ferromagnetic in the lowest state that our search found in HSEsol), hcp Ru (space group P6_3/mmc) and rhombohedral Sb (space group R-3m)."]}}, {"method": "PBE0", "program": "our DFT code", "notes": ["Elemental Ce has several states of the f electrons in PBE0, and we haven't checked that the lowest is found. So a formation energy is less sure than usual."], "values": {"formation energy": -0.522}, "magnetic_order": "ferrimagnetic, undecided", "vCPU_hours": 60, "longest_run": "Our DFT code, PBE0 relaxation (34 atoms, 4 k-points, spin-polarised, 5 steps): 20 min on 32 vCPUs (AMD EPYC)", "notes_on_the_results": {"notes": ["Its formation energy is from double hcp Ce (space group P6_3/mmc, ferromagnetic in the lowest state that our search found in PBE0; PBE0 puts this form 16 meV per atom lower than fcc Ce), hcp Ru (space group P6_3/mmc) and rhombohedral Sb (space group R-3m)."]}}, {"method": "r²SCAN0", "program": "our DFT code", "notes": ["Elemental Ce has several states of the f electrons in r²SCAN0, and we haven't checked that the lowest is found. So a formation energy is less sure than usual."], "values": {"formation energy": -0.572}, "magnetic_order": "ferromagnetic, undecided", "vCPU_hours": 49, "longest_run": "Our DFT code, r²SCAN0 relaxation (34 atoms, 4 k-points, spin-polarised, 5 steps): 25 min on 32 vCPUs (AMD EPYC)", "notes_on_the_results": {"notes": ["Its formation energy is from distorted fcc Ce (space group I4/mmm, ferromagnetic in the lowest state that our search found in r²SCAN0), hcp Ru (space group P6_3/mmc) and rhombohedral Sb (space group R-3m)."]}}, {"method": "r²SCANh", "program": "our DFT code", "notes": ["Elemental Ce has several states of the f electrons in r²SCANh, and we haven't checked that the lowest is found. So a formation energy is less sure than usual."], "values": {"formation energy": -0.469}, "magnetic_order": "ferromagnetic, undecided", "vCPU_hours": 35, "longest_run": "Our DFT code, r²SCANh relaxation (34 atoms, 4 k-points, spin-polarised, 5 steps): 19 min on 32 vCPUs (AMD EPYC)", "notes_on_the_results": {"notes": ["Its formation energy is from double hcp Ce (space group P6_3/mmc, ferrimagnetic in the lowest state that our search found in r²SCANh; r²SCANh puts this form 228 meV per atom lower than fcc Ce), hcp Ru (space group P6_3/mmc) and rhombohedral Sb (space group R-3m)."]}}, {"method": "HSE06, corrected for spin–orbit coupling", "program": "our DFT code", "structure_from": "HSE06", "spin_orbit_shift_from": {"formation energy": "r²SCAN+SOC in our DFT code"}, "notes": ["Elemental Ce has several states of the f electrons in HSE06, and we haven't checked that the lowest is found. So a formation energy is less sure than usual."], "values": {"formation energy": -0.491}, "vCPU_hours": 67, "longest_run": "Our DFT code, r²SCAN+SOC single point with band energies, with its SCF unconverged (34 atoms, 36 k-points, bands at 13 k-points): 65 min on 16 vCPUs (AMD EPYC)", "notes_on_the_results": {"notes": ["Its formation energy is from distorted fcc Ce (space group I4/mmm, ferromagnetic in the lowest state that our search found in HSE06), hcp Ru (space group P6_3/mmc) and rhombohedral Sb (space group R-3m).", "Its ground state is ferrimagnetic by opposed spins, unequal in size or number, on sites that are all alike in the starting structure."]}}]}, "without_a_value": [{"methods": ["AM05 in VASP", "BEEF-vdW in VASP", "vdW-DF2 in VASP", "rev-vdW-DF2 in VASP", "optB88-vdW in VASP", "vdW-DF-cx in VASP", "vdW-DF3-opt2 in VASP", "LAK in VASP", "r²SCAN in VASP", "SCAN in VASP", "revTPSS in VASP", "MS2 in VASP", "OFR2 in VASP"], "why": "It gave no result. The electrons did not reach self-consistency."}, {"methods": ["B3LYP in our DFT code"], "why": "It ran, and gave no value of this that we count. Its report says: Elemental Sb couldn't be calculated in B3LYP, so there is no formation energy."}]}